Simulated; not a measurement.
{"film": "amorphous In–Ga–Zn oxide (In:Ga:Zn = 1:4:1)", "defect": "one added H", "method": "Plane-wave PAW DFT in VASP 6.6.1, with the potentials In_d, Ga_d_GW, Zn, O and H, at 450 eV, in a periodic amorphous cell of about 72 metal atoms, made self-consistent at the one k-point (¼, ¼, ¼). Each run begins with a rough one in PBEsol, which in a charged cell gives a BRMIX warning, as it starts from neutral atoms. Every run is a single point at a structure that r²SCAN relaxed in our DFT code, in a cell that a learned potential had quenched. A defect's structure is a minimum from a search about one site. It needn't be the lowest there, nor its charge the stable one. The cell has one defect for about 100 O, and a uniform background cancels any charge. Its O are matched to the perfect film's by the least movement, which also names any vacant site, and a distance from the defect is from the nearest of that site and its H. The O K edge is the absorption of X-rays by one O's 1s electron, in the dipole approximation, as the mean of three polarisations. The cell is made self-consistent, without spin, with a whole 1s electron or half of one taken from that O and from the cell, in the meta-GGA r²SCAN or LAK. With that density held, the empty levels are found at four special k-points. A line's energy is its level, plus the cost in total energy of the whole hole in the same functional, plus one constant for each method, which puts crystalline ZnO's highest peak at 537.6 eV, the median of seven published spectra, which span 1.1 eV. Lines are Gaussians, 1 eV wide at half height, and there are no vibrations or excitations of a second electron. Everything is for 528 to 548 eV. The edge is where the cross-section first reaches 0.25 Mb, the mean energy is weighted by it, and a peak is a maximum that stands out by 3% of the highest. An initial-state shift is the depth of r²SCAN's 1s level with no hole, less the mean in the perfect cell. For that, the levels of the half of the atoms that lie furthest from the defect are aligned with the perfect cell's. The O is the hydroxyl's, or at a vacancy the one within 4 Å whose level the vacancy changes most, up or down. It's compared with the O at the same site of the perfect film. A film's spectrum would be the mean over all its O. The initial-state shifts aren't corrected for the charged defect's periodic images or background. In, Ga and Zn count as bonded to O within 2.65, 2.35 and 2.5 Å, and to H within 2.45, 2.2 and 2.25, and H to O within 1.3.", "film's_making": "The film is modelled by 8 cubic, periodic and stoichiometric cells of 174 atoms, with no surface and no hydrogen of their own. A learned potential cooled each from a melt, at 10 K/ps from 1,900 to 700 K, at no pressure. r²SCAN relaxed the cells to zero pressure, though a cube keeps a shear stress of about 1 GPa, and aged them: it put a vacancy (neutral, and +2) or a proton at each O, or a hydride beside each metal atom, relaxed, undid that and relaxed again, and kept any form that was over 0.04 eV lower with no O–O or metal–metal bond. A wider search can still find lower ones. A sputtered or ALD film isn't made so, and its structure may differ.", "known_errors": "At three sites in r²SCAN with a whole hole, a 3×3×3 mesh in place of the four k-points changed the cross-section by 1% on average, and moved the edge and peaks by at most 0.1 eV, though a faint peak can come or go. No larger cell was tried, and no second code has repeated a spectrum.", "lab_check": "Six measured peaks of crystalline β-Ga₂O₃, In₂O₃ and Mg(OH)₂ were compared with our nearest ones. On the scale that we had fixed beforehand, from the highest peaks of ZnO and MgO, r²SCAN's with a whole hole were 1.0 eV off on average, or 30% of the peaks' spacing, which misses our bar of 15%. That matched different peaks of MgO, so after seeing the spectra we set the scale here on ZnO alone. On it the miss is 0.5 eV (15%) with a whole hole in either functional, which is no fresh test. Half a hole does as well on the oxides, but gives no separate first peak in the hydroxide. The heights weren't checked, and we found no measured spectrum of a film like these or of a defect.", "series": "O K edges: added H atoms in amorphous In–Ga–Zn oxide (In:Ga:Zn = 1:4:1)", "cell": {"name": "cell 6, site 136", "atoms_with_no_defect": "In12 Ga48 Zn12 O102", "side_Å": 13.08, "film's_density_g/cm³": 5.53}, "charge": "+1", "hydrogen_is": "a hydroxyl", "atoms_within_4_Å_of_the_defect_or_described_below,_by_their_numbers_in_this_cell,_xyz_in_Å": "H 174: 0.00 0.00 0.00; O 94: -0.86 0.15 0.44; O 86: 2.18 0.24 -0.56; Ga 32: -2.11 -1.00 -0.48; Ga 57: 2.20 -1.19 0.59; O 85: 0.80 -2.37 0.60; In 10: -0.80 2.32 0.82; O 137: -1.74 -0.32 -2.17; O 136: 1.69 -0.42 2.20; Zn 71: 0.12 -1.58 2.35; O 161: -0.48 2.70 -1.24; In 0: -0.89 1.40 -2.85; O 74: -1.77 -2.04 2.22; O 95: 1.15 0.20 -3.30; Ga 23: 2.69 -0.19 -2.33; O 130: -0.47 2.03 2.97; O 117: -2.21 -2.69 -1.21; O 114: -3.72 -0.20 0.07; Zn 66: 3.27 1.86 -0.54; O 109: 0.89 3.45 1.34", "about_this_form": ["The film doesn't go back once this defect is undone, so its changes include a lasting rearrangement."], "O": "atom 94", "is": "a hydroxyl's O", "neighbours_(and_how_many_O_each_metal_has)": "Ga at 1.93 Å (4 O), In at 2.21 Å (5 O); H at 0.974 Å", "from_the_defect_Å": 0.97, "in_the_perfect_film": "Ga at 1.84 Å (4 O), Zn at 2.03 Å (4 O), In at 2.07 Å (5 O)", "moved_from_there_Å": 0.38, "initial-state_shift_in_r²SCAN_eV": 1.07, "of_which_the_change_from_the_perfect_film_eV": 1.37, "absorption_in_the_perfect_film": {"cross-section_in_Mb_at_every_0.5_eV_from_528_eV": {"r²SCAN, whole hole": "0.00 0.00 0.00 0.00 0.00 0.02 0.08 0.17 0.36 0.69 0.94 0.92 0.75 0.64 0.66 0.68 0.71 0.80 0.84 0.77 0.71 0.75 0.77 0.66 0.57 0.54 0.50 0.43 0.38 0.36 0.34 0.31 0.32 0.33 0.34 0.33 0.31 0.31 0.35 0.42 0.43", "r²SCAN, half a hole": "0.00 0.00 0.00 0.00 0.01 0.04 0.09 0.20 0.34 0.47 0.67 0.94 0.95 0.78 0.71 0.72 0.79 0.89 0.93 0.87 0.85 0.94 0.97 0.83 0.74 0.74 0.69 0.62 0.53 0.47 0.41 0.40 0.40 0.41 0.39 0.35 0.33 0.35 0.43 0.46 0.45", "LAK, whole hole": "0.00 0.00 0.00 0.00 0.00 0.03 0.09 0.19 0.42 0.77 0.95 0.87 0.72 0.65 0.66 0.66 0.69 0.78 0.80 0.71 0.65 0.73 0.73 0.63 0.55 0.51 0.46 0.41 0.39 0.37 0.34 0.31 0.32 0.32 0.33 0.32 0.30 0.31 0.35 0.41 0.42"}, "peaks_in_eV_(and_Mb)": {"r²SCAN, whole hole": "533.2 (0.96), 536.9 (0.84), 538.8 (0.78), 545.0 (0.34)", "r²SCAN, half a hole": "533.7 (1.00), 536.9 (0.93), 538.8 (0.98)", "LAK, whole hole": "533.0 (0.95), 536.8 (0.81), 538.7 (0.76)"}, "edge_eV": {"r²SCAN, whole hole": 531.77, "r²SCAN, half a hole": 531.68, "LAK, whole hole": 531.68}, "mean_energy_eV": {"r²SCAN, whole hole": 538.45, "r²SCAN, half a hole": 538.77, "LAK, whole hole": 538.38}}, "absorption_with_the_defect": {"cross-section_in_Mb_at_every_0.5_eV_from_528_eV": {"r²SCAN, whole hole": "0.00 0.00 0.00 0.00 0.00 0.00 0.00 0.00 0.00 0.02 0.06 0.18 0.51 0.91 1.13 1.30 1.36 1.12 0.98 1.00 0.97 0.93 0.83 0.75 0.68 0.59 0.52 0.50 0.45 0.40 0.36 0.36 0.37 0.38 0.41 0.45 0.46 0.45 0.43 0.42 0.40", "r²SCAN, half a hole": "0.00 0.00 0.00 0.00 0.00 0.00 0.00 0.00 0.01 0.02 0.06 0.17 0.34 0.58 0.80 0.86 0.76 0.77 0.98 1.16 1.26 1.27 1.18 1.10 1.03 0.90 0.75 0.67 0.62 0.53 0.46 0.45 0.45 0.47 0.53 0.57 0.54 0.52 0.52 0.51 0.47", "LAK, whole hole": "0.00 0.00 0.00 0.00 0.00 0.00 0.00 0.00 0.00 0.02 0.07 0.18 0.50 0.93 1.21 1.41 1.40 1.09 0.92 0.91 0.88 0.85 0.78 0.73 0.68 0.59 0.52 0.49 0.45 0.39 0.35 0.35 0.37 0.38 0.40 0.43 0.44 0.44 0.43 0.41 0.40"}, "peaks_in_eV_(and_Mb)": {"r²SCAN, whole hole": "535.8 (1.38), 545.8 (0.46)", "r²SCAN, half a hole": "535.3 (0.87), 538.3 (1.28), 545.5 (0.57)", "LAK, whole hole": "535.7 (1.45)"}, "edge_eV": {"r²SCAN, whole hole": 533.65, "r²SCAN, half a hole": 533.75, "LAK, whole hole": 533.66}, "mean_energy_eV": {"r²SCAN, whole hole": 539.31, "r²SCAN, half a hole": 540.04, "LAK, whole hole": 539.26}}, "change_from_the_perfect_film_eV": {"edge": {"r²SCAN, whole hole": 1.88, "r²SCAN, half a hole": 2.07, "LAK, whole hole": 1.98}, "mean energy": {"r²SCAN, whole hole": 0.86, "r²SCAN, half a hole": 1.27, "LAK, whole hole": 0.88}}, "run_times": ["r²SCAN ground state, with core levels and field gradients, in VASP, 2 runs (174 to 175 atoms): 579 to 980 s each on 16 vCPUs (AMD EPYC, Intel Xeon).", "r²SCAN single point with a core hole, and its absorption at that density, in VASP, 2 runs (174 to 175 atoms): 2,285 to 3,135 s each on 16 vCPUs (AMD EPYC).", "r²SCAN single point with half a core hole, and its absorption at that density, in VASP, 2 runs (174 to 175 atoms): 2,704 to 2,875 s each on 16 vCPUs (AMD EPYC).", "LAK single point with a core hole, and its absorption at that density, in VASP, 2 runs (174 to 175 atoms): 2,151 to 2,813 s each on 16 vCPUs (Intel Xeon).", "LAK ground state, with core levels and field gradients, in VASP, 2 runs (174 to 175 atoms): 875 to 961 s each on 16 vCPUs (AMD EPYC, Intel Xeon)."]}